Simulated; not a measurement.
{"formula": "Nd3IrO7", "space_group": "Pm", "property": "Bader charges", "method": {"name": "r²SCAN, with Bader's analysis of the density", "program": "our DFT code", "known_error": "In our tests on ten compounds of lanthanides with 4f in the core, our DFT code's charge on the lanthanide was 0.03 to 0.08 e higher than VASP's, and no other element's differed by more."}, "notes": ["Sites are numbered by element in the order of the structure's list, and are given only where an element's atoms differ by 0.05 e or more.", "A Bader charge is not an oxidation state: in a salt it's usually smaller, and in an alloy it also counts how the atoms share the space.", "Our own script averages the atoms' charges, and gives any maximum of the density on a bond between two like atoms of a non-metal or metalloid to those atoms.", "The values leave out spin–orbit coupling.", "The remaining notes are on the crystal's structure and ground state.", "The crystal's structure is within 0.1 Å of space group Amm2.", "Nd is calculated as trivalent, with its 4f electrons held in the core, so their moment and levels are left out. Its PAW file is pslibrary's, regenerated with an added f projector that was set by agreement with VASP.", "The ground state's values with spin–orbit coupling are our DFT code's without it, plus the changes that VASP finds in r²SCAN, since our DFT code can't add it with our PAW files that hold 4f electrons in the core.", "The magnetic orders were compared without spin–orbit coupling, which is strong on Ir, and can change which is lowest.", "r²SCAN can choose the wrong magnetic order, or give one to a crystal that really has none."], "caution": "The crystal's structure or ground state is in some doubt; see the notes after the results.", "structure": {"cell": {"a": 6.606, "b": 7.492, "c": 6.698, "beta": 110.81}, "sites": [["Nd", "1a", 0, 0, 0], ["Nd", "1a", 0.4352, 0, 0.5621], ["Nd", "1b", 0.0528, 0.5, 0.1584], ["Nd", "1b", 0.6064, 0.5, 0.6171], ["Nd", "2c", 0.5565, 0.2473, 0.1203], ["Ir", "2c", 0.0186, 0.2515, 0.5791], ["O", "1a", 0.1075, 0, 0.6736], ["O", "1a", 0.3678, 0, 0.1992], ["O", "1a", 0.6266, 0, 0.9233], ["O", "1b", 0.4219, 0.5, 0.2477], ["O", "1b", 0.6735, 0.5, 0.9757], ["O", "1b", 0.922, 0.5, 0.4829], ["O", "2c", 0.0653, 0.2918, 0.8829], ["O", "2c", 0.3128, 0.2959, 0.6135], ["O", "2c", 0.7093, 0.2095, 0.5226], ["O", "2c", 0.9519, 0.2114, 0.2642]], "relaxed_in": "r²SCAN", "starting_structure": "a calculated one from the Materials Project"}, "values": {"mean_charges_e": {"Nd": 2.21, "Ir": 2.03, "O": -1.24}, "charges_of_unlike_sites_e": {"O1": -1.08, "O2": -1.42, "O3": -1.43, "O4": -1.42, "O5": -1.42, "O6": -1.07, "O7": -1.19, "O8": -1.12, "O9": -1.2, "O10": -1.23}, "mean_basin_volumes_Å3": {"Nd": 16.4, "Ir": 11.5, "O": 13.5}}, "ground_state": {"method": "r²SCAN", "program": "our DFT code", "energy_above_hull_meV_per_atom": 10, "magnetic_order_without_4f_moments": "antiferromagnetic"}, "notes_on_the_results": {"notes": ["The remaining notes are on the crystal's structure and ground state.", "The crystal's relaxation began in space group Cmcm with 22 atoms in the primitive cell, and didn't keep that symmetry.", "The crystal lies 10 meV per atom above another structure of this formula, one from the Materials Project in space group P2_1/c.", "The pattern of the opposed spins is in doubt, since the order that was lowest in rougher runs seems to lack a change of structure by which the ground state gained.", "The ground state's band edges weren't searched for again with spin–orbit coupling, so its gap with that may be too wide.", "Without a U, the gap in r²SCAN of a compound with moments on an open d shell can be several times too narrow.", "By the formula's charges, its Ir has four 5d electrons, and in an octahedron spin–orbit coupling usually leaves such an ion with no moment (J = 0). So the real crystal may well have no moments on Ir, and no order of them. In our tests K₂OsBr₆ and Ba₂YIrO₆ kept their moments even with the coupling, though both are really non-magnetic (Warzanowski et al., doi:10.1103/PhysRevB.108.125120, 2023; and Hammerath et al., arXiv:1707.06027, 2017)."]}, "run_times": {"this_property": ["Our DFT code, r²SCAN single point with Bader charges (44 atoms, 192 k-points, spin-polarised): 7.0 min on 16 vCPUs (AMD EPYC)."]}}